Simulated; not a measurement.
{"fragment": "AlI", "formula": "AlI", "covered_by": "O*, 6 in the cell, or 6.6 a nm²", "face": "CoAl(110)", "about": "Part of a network of reactions for the thermal atomic layer deposition of CoAl on itself. The slab was cut from the crystal at rev-vdW-DF2's lattice (a = 2.839 Å), and is 6.2 Å thick, with its lowest 50% of atoms held and Al and Co outermost. It's the face that NiAl and RhAl have lowest in rev-vdW-DF2, and its surface energy is 5% above that of CoAl's own lowest, (210), at the middle of the film's range of chemical potentials. In rev-vdW-DF2's tests of this slab with Cl, CO and an adatom, a finer k-mesh than the energies' moved an energy of adsorption by up to 0.02 eV (0.8%), a wider cell (where the site was the same) by 0.006 eV (0.3%), and more held layers by 0.04 eV (1.9%), where the percentages are of those energies' mean size. The clean slab has no moment in rev-vdW-DF2, but r²SCAN+rVV10 has a magnetic state that is 41 meV an atom lower, which isn't used.", "method": "Plane-wave PAW DFT in our DFT code. rev-vdW-DF2 made the structures and vibrations, from starts that learned potentials proposed, and r²SCAN+rVV10, optB88-vdW and RPBE are single points on those structures. optB88-vdW is close kin to rev-vdW-DF2, so their agreement shows little. RPBE has no dispersion, so it binds large fragments too weakly, to the slab and to each other. A star marks what is adsorbed. Energies are electronic, with no zero-point energy unless they say so. PET-MAD ran with D3 dispersion. The slab is Al32Co32, with its lowest 32 atoms held, in a cell of 0.91 nm² by 22.5 Å, with a dipole correction. Its k-mesh is 2×2 shifted for structures and 3×3 shifted for energies, which are extrapolated from a Gaussian smearing of 0.2 eV. Each energy had a search for lower electronic states. rev-vdW-DF2's also tested for a magnet, and the other methods have spin only where it found one. In a bond or a structure the slab's atoms are marked (s) and the layer's (l), and z is from the slab's highest atom under the layer alone. Atoms count as bonded within 1.22 times the sum of their covalent radii plus 0.1 Å, and hollows of different stacking aren't told apart. Wavenumbers are with the slab held still, so by the reduced mass the stretch of a bond to one of its atoms is too low, by up to about half where that atom is much the lighter. The layer is held still too, so the stretch of a heavy atom's bond to one of its light atoms can be several times too low. The layer's copies are spectators, and whatever the equation names is added to them. Every structure has that same count, which stay whole on the slab but are arranged anew, and its energy is taken against the layer alone, as its own search arranged it, which needn't be the lowest way. What is added can squeeze the spectators into the rest of a small cell, which can cost more than on a wide face at this coverage. Only a metal atom that is added, bare or in a complex, may bond to spectators, and not if one of its ligands is their like. Any other bond to one counts as another species, and so as another step. Whether such a layer would form, or last at a process's temperature, isn't tested here.", "the_layer_alone_in_rev-vdW-DF2": {"copies_by_their_bonds": {"O to 2 Al and 1 Co": 6}}, "known_errors": ["Against 9 binding energies of H, O and small molecules on Ru, Rh and Ir, derived from measurements, the mean absolute error was 0.33 eV (29% of the mean size) in rev-vdW-DF2, 0.49 (43%) in r²SCAN+rVV10, 0.33 (29%) in optB88-vdW and 0.29 (25%) in RPBE. In rev-vdW-DF2, all of them were too strong. RPBE's error is mostly that of NH₃ and two alkanes, which it binds too weakly or not at all. In rev-vdW-DF2, 7 differences between them of over 0.2 eV (0.61 on average) were 25% off, and 100% had the right sign. So rev-vdW-DF2 missed our pass mark (0.2 eV and 25%, with differences under 50% off and 85% right in sign). Trends between faces are barely tested. No measured case had a halogen, a precursor or a large ligand, or was on Mo or a compound.", "In all 26 whole reactions that were checked against tabulated enthalpies (of metal halides, carbonyls and RuO₄), all four methods put the way from the gaseous precursor to the film too far uphill, by a mean 1.6 to 1.9 eV a molecule (47% to 57% of the mean size). Their spread doesn't show this error, and how it's shared among the steps is unknown.", "That check is of clean faces. Among spectators only two values were checked, water's binding among O on Ru and CO's barrier to burning among O on Rh (with 0.44 of a layer, against the measured 0.5), and the mean absolute error was 0.18 eV (20% of the mean size) in rev-vdW-DF2, 0.33 (37%) in r²SCAN+rVV10, 0.18 (21%) in optB88-vdW and 0.27 (30%) in RPBE. These are too few for a pass.", "A lower arrangement may exist. A fragment that is no step's reactant has seldom had such a start.", "Of 161 random states and tops on covered faces, a search twice as long from another seed found one lower by over 0.1 eV for 29 (18%), by 1.12 eV at most, and only a higher one for 25. It found one for 1 of the 2 that had none.", "In 14 random cases with no spin in the narrower cells, VASP's r²SCAN+rVV10 gave the saddles' heights over their two ends within 0.008 eV of this program's on average (1.0% of their mean size), and 0.04 eV at worst."], "search": "The learned potential PET-MAD relaxed 72 starts, and then 32 changes to the lowest. Some were set aside, as it broke up (14 starts). Another learned potential relaxed the lowest again. DFT relaxed 4 of the proposed structures.", "reaction": "AlI(g) → AlI*", "its_energy_eV": {"covered": {"rev-vdW-DF2": -3.75, "r²SCAN+rVV10": -4.32, "optB88-vdW": -3.69, "RPBE": -3.21, "range": "1.11 eV, 30% of their mean size (0.63 eV without RPBE)", "signs": "agree"}, "clean": {"rev-vdW-DF2": -3.08, "r²SCAN+rVV10": -3.61, "optB88-vdW": -3.01, "RPBE": -2.67}}, "rise_from_the_clean_face_eV": {"rev-vdW-DF2": -0.68, "r²SCAN+rVV10": -0.71, "optB88-vdW": -0.68, "RPBE": -0.55, "range": "0.16 eV, 24% of their mean size (0.03 eV without RPBE)", "signs": "agree"}, "in_rev-vdW-DF2": {"bonded": "Al to 2 Al and 2 Co; Al to a spectator's O (×2)", "bonded_on_the_clean_face": "Al to 2 Al and 2 Co", "bonds_to_the_slab_Å": {"Al1–Co(s)": [2.5, 2.5], "Al1–Al(s)": [2.69, 2.88]}, "own_bonds_Å": {"Al1–I2": 2.46}, "bader_charge_e": 1.45, "bader_charges_e": {"Al1": 2.13, "I2": -0.69}, "work_function_eV": {"the_layer_alone": 5.72, "with_it": 5.41}, "moment_of_the_cell_μB": {"the_layer_alone": 0.0, "with_it": 0.18}, "wavenumbers_cm-1": "24 27 114 256 348 506", "sum_of_the_atoms_moments_without_their_signs_μB": {"about": "Some moments are opposed, so a change in the cell's moment may be one of their order.", "the_layer_alone": 4.4, "with_it": 3.3}, "to_the_nearest_spectators_Å": ["Al1–O(l) 1.83", "Al1–O(l) 1.83", "Al1–O(l) 4.45"], "structure_Å": "Al1 0.00 0.00 1.48; I2 0.81 -0.57 3.74; Al(s) -1.62 1.15 -0.34; Al(s) 1.82 -1.29 -0.34; Co(s) 1.03 0.97 -0.58; Co(s) -0.57 -1.29 -0.58; O(l) -1.68 -0.39 0.86; O(l) -0.20 1.71 0.86; O(l) -3.43 -2.74 0.73"}, "notes_on_the_results": {"doubts": ["AlI* has a moment, but r²SCAN+rVV10 would make the whole slab a magnet. So that method ran without spin, and its energy includes rev-vdW-DF2's change with spin, of -0.02 eV.", "The layer alone has a moment, but r²SCAN+rVV10 would make the whole slab a magnet. So that method ran without spin, and its energy includes rev-vdW-DF2's change with spin, of -0.03 eV."]}, "run_times": ["a search for a fragment's layers with the learned potential PET-MAD (80 atoms): 2,320 s on 16 vCPUs (AMD EPYC).", "anneals by molecular dynamics, and relaxations with a learned potential, and not DFT (70 atoms): 84 s on one shared H100.", "relaxations with a learned potential, and not DFT, 2 runs (70 to 72 atoms): 1 s each on one shared H100.", "rev-vdW-DF2 relaxation of a slab in our DFT code, 8 runs (70 to 72 atoms): 44 to 171 s each on 16 vCPUs (AMD EPYC, Intel Xeon).", "rev-vdW-DF2 single point on a slab in our DFT code, with a search for lower electronic states, 5 runs (70 to 72 atoms): 15 to 1,040 s each on 16 vCPUs (AMD EPYC).", "a search for a fragment's poses with the learned potential PET-MAD (66 atoms): 106 s on 16 vCPUs (AMD EPYC).", "a search for a fragment's poses among spectators with the learned potential PET-MAD (72 atoms): 144 s on 16 vCPUs (AMD EPYC).", "r²SCAN+rVV10 single point on a slab in our DFT code, with a search for lower electronic states, 2 runs (70 to 72 atoms): 135 to 192 s each on 16 vCPUs (AMD EPYC, Intel Xeon).", "optB88-vdW single point on a slab in our DFT code, with a search for lower electronic states, 2 runs (70 to 72 atoms): 260 to 264 s each on 16 vCPUs (AMD EPYC).", "RPBE single point on a slab in our DFT code, with a search for lower electronic states, 2 runs (70 to 72 atoms): 252 to 266 s each on 16 vCPUs (AMD EPYC).", "rev-vdW-DF2 force constants of an adsorbate by finite differences in our DFT code (72 atoms): 440 s on 16 vCPUs (Intel Xeon)."]}